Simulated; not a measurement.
{"material": "Ru on CdS(10-10)", "family": "semiconductors under one contact", "design": {"semiconductor": "CdS", "face": "(10-10)", "contact": "Ru"}, "name": "Ru on CdS(10-10)", "semiconductor": "CdS", "semiconductor_face": "(10-10)", "contact": "Ru", "contact_structure": "hcp", "contact_space_group": "P6_3/mmc", "spin": "none, so any magnetic order is left out", "terminating_element": null, "segregated_element": null, "method": "Periodic cells of alternating semiconductor and contact, each with two interfaces and its own orientation of the contact, which takes the strain. The learned potential PET-MAD chose each cell's endings and arrangement. Our DFT code then relaxed all but the semiconductor's middle in r²SCAN (PAW, 480 eV). A barrier joins r²SCAN's Fermi level to the bulk's HSE06 band edges through the electrostatic potential in that middle, with spin–orbit coupling in the valence edge. It and the interface energy are means of the cell's two interfaces. The interface energy is against the bulk semiconductor and the strained contact, whose strain energy is the learned potential's, at the chemical potentials given, which are in the middle of any range that is left free, and against the pure element for any added atoms. That with no reservoir has each cell at the potentials that favour it least, of those that the two crystals allow. A relaxation has settled once its forces are under 0.12 eV/Å and the next step promises under 0.03 eV, or once they are under 0.35 eV/Å and two steps have gained under 0.03 eV.", "check_against_measurements": {"summary": "The calculated electron barriers were compared with 84 published values, for cleanly laid metals and a few silicides on 16 semiconductors, and their difference between two semiconductors under one contact was 0.42 eV off (root mean square), or 0.38 eV without two partly finished cases. Diamond, SiC, GaN and ZnO were then set aside, as their barriers had been 0.6 to 1.2 eV off in separate checks of changing the contact, and on the other eleven it was 0.30 eV off, against 0.58 eV for predicting none, with barriers that were 0.16 eV too low on average, and nearly 0.4 eV on ZnS, ZnTe and CdTe. The difference between two contacts on one III–V crystal was worse than predicting none, and so was that between two nitrides or other such compounds on Si or Ge. On Ge, counting a later comparison, six of the seven contacts that were calculated under 0.35 eV measure 0.49 to 0.60. The ordered alloys, InAs, GaSb, AlSb, AlP, BP, BAs, BeTe, CdSe, the polar faces of CdS, compound contacts on any of these but Si and Ge, hole barriers, interface energies and the effect of changing the face are unchecked.", "properties": {"electron barrier": {"bar": "missed, with an error in a change of 0.42 eV, against a bar of 0.40 and 1.50 for predicting no change, once two partly finished cases are counted", "least_change_taken_as_resolved": "0.45 eV"}}, "failed": {"a barrier's change between two contacts on one III–V crystal": "an error in a change of 0.22 eV, against a bar of 0.40 and 0.17 for predicting no change", "a barrier's change between two nitrides or other such compounds on Si or Ge": "an error in a change of 0.36 eV, against a bar of 0.40 and 0.26 for predicting no change"}}, "notes": ["with one cell, the barrier is that of the arrangement found, and another search could give a different one", "every interface is clean and at 0 K; the search lets the outer 3 to 4 Å of each crystal mix, which for a reactive metal can take up most or all of the contact, as that may be only 11 Å thick", "the search is short and can miss the lowest arrangement, and the barriers have no image lowering or band bending", "the k-mesh is shifted to leave out the zone's centre, so states at a band's very edge aren't sampled; a negative barrier means that the Fermi level lies in the band, and its size is rough", "VASP supplied the band edges' small steps from the k-mesh to the true extrema, and the spin–orbit shift"], "caution": "Some of these results are doubtful; see the notes after them.", "electron_barrier_eV": -0.03, "hole_barrier_eV": 2.2, "hse06_band_gap_eV": 2.16, "interface_energy_J_per_m2": 1.34, "interface_energy_with_no_reservoir_J_per_m2": 1.92, "values_are": "means over the cells", "cells_without_a_result": 0, "barrier_standard_error_eV": 0.38, "barrier_standard_error_is": "from the difference between a cell's two interfaces", "chemical_potentials_against_the_elements_eV": {"Cd": -0.81, "S": -0.81, "Ru": 0.0}, "cells": [{"contact_face": "(0001)", "contact_strains_percent": [2.8, -3.5], "area_angstrom2": 56.5, "formula": "Cd23Ru63S28", "electron_barrier_eV": -0.03, "hole_barrier_eV": 2.2, "interface_energy_J_per_m2": 1.34, "rough_electron_barriers_at_the_semiconductors_upper_and_lower_faces_from_the_field_in_its_middle_eV": [-0.42, 0.35], "depth_of_the_deepest_atom_whose_bonding_differs_from_the_bulks_angstrom": 3.5, "k_mesh": [4, 4, 1], "largest_force_eV_per_angstrom": 0.034, "relaxation_settled": true, "thickest_mixed_layer_angstrom": 0.0, "contact_atoms": 63, "contact_atoms_over_3.6_angstrom_from_the_semiconductors": 45, "structure_from_the_learned_potential": {"lattice_angstrom": [[4.17, 6.778, 0.0], [-4.17, 6.778, 0.0], [-2.034, -1.134, 37.265]], "species": ["Ru", "Ru", "Ru", "Ru", "Ru", "Ru", "Ru", "Ru", "Ru", "Ru", "Ru", "Ru", "Ru", "Ru", "Ru", "Ru", "Ru", "Ru", "S", "S", "S", "S", "Cd", "S", "Cd", "S", "Cd", "Cd", "S", "Cd", "S", "Cd", "S", "Cd", "S", "Cd", "S", "Cd", "S", "Cd", "S", "Cd", "S", "Cd", "S", "Cd", "S", "Cd", "S", "Cd", "S", "Cd", "S", "Cd", "S", "Cd", "S", "Cd", "S", "S", "S", "Cd", "Cd", "Cd", "Cd", "S", "S", "S", "S", "Ru", "Ru", "Ru", "Ru", "Ru", "Ru", "Ru", "Ru", "Ru", "Ru", "Ru", "Ru", "Ru", "Ru", "Ru", "Ru", "Ru", "Ru", "Ru", "Ru", "Ru", "Ru", "Ru", "Ru", "Ru", "Ru", "Ru", "Ru", "Ru", "Ru", "Ru", "Ru", "Ru", "Ru", "Ru", "Ru", "Ru", "Ru", "Ru", "Ru", "Ru", "Ru", "Ru", "Ru", "Ru"], "cartesian_positions_angstrom": [[1.332, 10.358, -14.316], [-0.052, 12.594, -14.309], [-0.062, 3.563, -14.306], [-1.438, 10.351, -14.294], [-2.828, 8.051, -14.284], [-1.442, 5.832, -14.276], [2.711, 8.046, -14.273], [1.342, 5.821, -14.257], [-0.043, 8.048, -14.229], [-0.062, 2.027, -12.252], [-1.413, 4.265, -12.242], [1.358, 8.822, -12.229], [-0.03, 11.027, -12.232], [-1.45, 8.794, -12.222], [1.282, 4.261, -12.213], [-2.794, 6.546, -12.081], [2.707, 6.541, -12.06], [-0.026, 6.585, -11.903], [-0.112, 3.52, -10.481], [-0.012, 12.467, -10.464], [1.494, 7.452, -10.336], [-1.556, 7.37, -10.328], [-1.447, 10.173, -9.855], [-2.104, 4.077, -7.946], [2.066, 6.745, -7.793], [2.127, 4.201, -7.63], [-2.093, 6.533, -7.706], [-0.101, 3.385, -6.631], [0.008, 0.808, -6.681], [0.138, 10.147, -6.565], [-0.03, 7.581, -6.641], [0.0, 0.003, -4.214], [0.0, 11.004, -4.214], [0.0, 6.781, -4.214], [0.0, 4.226, -4.214], [2.085, 3.392, -3.01], [-2.085, 7.615, -3.01], [-2.085, 3.392, -3.01], [2.085, 7.615, -3.01], [-2.085, 6.781, -0.602], [-2.085, 4.226, -0.602], [2.085, 6.781, -0.602], [2.085, 4.226, -0.602], [0.0, 10.169, 0.602], [0.0, 7.615, 0.602], [0.0, 3.392, 0.602], [0.0, 0.837, 0.602], [0.0, 6.781, 3.01], [0.0, 4.226, 3.01], [0.0, 0.003, 3.01], [0.0, 11.004, 3.01], [-2.085, 3.392, 4.214], [2.085, 7.615, 4.214], [2.085, 3.392, 4.214], [-2.085, 7.615, 4.214], [2.082, 6.674, 6.498], [2.085, 4.149, 6.681], [-2.087, 6.714, 6.585], [-2.085, 4.173, 6.719], [0.04, 7.58, 7.696], [-0.045, 0.8, 7.696], [0.0, 3.34, 7.91], [-0.001, 10.12, 7.912], [3.6, 6.798, 9.968], [0.56, 6.797, 9.968], [0.574, 3.975, 10.437], [-0.588, 10.75, 10.439], [-2.092, 6.85, 10.55], [2.076, 9.203, 10.556], [-2.092, 9.974, 12.104], [-0.673, 3.167, 12.204], [0.66, 9.946, 12.206], [2.08, 7.637, 12.25], [-3.421, 7.655, 12.348], [-0.762, 7.654, 12.35], [0.659, 5.408, 12.358], [-0.677, 12.186, 12.358], [-2.092, 5.422, 12.4], [2.08, 4.662, 14.365], [-0.699, 9.214, 14.383], [0.687, 2.436, 14.381], [0.703, 6.97, 14.394], [3.457, 6.97, 14.395], [2.08, 9.194, 14.406], [-0.698, 4.655, 14.408], [0.686, 11.434, 14.409], [-2.091, 6.949, 14.449], [-0.699, 3.14, 16.549], [-3.481, 7.667, 16.563], [-2.088, 5.403, 16.561], [2.082, 7.665, 16.568], [-0.707, 12.186, 16.545], [0.691, 9.918, 16.55], [0.699, 5.41, 16.543], [-2.09, 9.922, 16.534], [-0.697, 7.667, 16.562], [-0.696, 4.685, 18.684], [0.693, 2.425, 18.691], [-2.088, 6.942, 18.699], [2.083, 9.204, 18.696], [3.475, 6.943, 18.7], [0.692, 11.464, 18.684], [0.688, 6.942, 18.698], [2.081, 4.687, 18.678], [-0.701, 9.205, 18.689], [-0.699, 3.148, 20.819], [-3.466, 7.663, 20.843], [-2.081, 5.402, 20.849], [2.079, 7.659, 20.83], [-0.692, 12.179, 20.833], [0.698, 9.929, 20.814], [0.686, 5.401, 20.833], [-2.09, 9.927, 20.81], [-0.705, 7.663, 20.835]]}, "structure_relaxed_in_r2scan": {"lattice_angstrom": [[4.17, 6.778, 0.0], [-4.17, 6.778, 0.0], [-2.033, -1.156, 37.258]], "species": ["Ru", "Ru", "Ru", "Ru", "Ru", "Ru", "Ru", "Ru", "Ru", "Ru", "Ru", "Ru", "Ru", "Ru", "Ru", "Ru", "Ru", "Ru", "S", "S", "S", "S", "Cd", "S", "Cd", "S", "Cd", "Cd", "S", "Cd", "S", "Cd", "S", "Cd", "S", "Cd", "S", "Cd", "S", "Cd", "S", "Cd", "S", "Cd", "S", "Cd", "S", "Cd", "S", "Cd", "S", "Cd", "S", "Cd", "S", "Cd", "S", "Cd", "S", "S", "S", "Cd", "Cd", "Cd", "Cd", "S", "S", "S", "S", "Ru", "Ru", "Ru", "Ru", "Ru", "Ru", "Ru", "Ru", "Ru", "Ru", "Ru", "Ru", "Ru", "Ru", "Ru", "Ru", "Ru", "Ru", "Ru", "Ru", "Ru", "Ru", "Ru", "Ru", "Ru", "Ru", "Ru", "Ru", "Ru", "Ru", "Ru", "Ru", "Ru", "Ru", "Ru", "Ru", "Ru", "Ru", "Ru", "Ru", "Ru", "Ru", "Ru", "Ru", "Ru"], "cartesian_positions_angstrom": [[1.331, 10.373, -14.313], [-0.058, 12.598, -14.35], [-0.059, 3.59, -14.302], [-1.441, 10.37, -14.299], [-2.843, 8.08, -14.284], [-1.453, 5.847, -14.294], [2.728, 8.082, -14.275], [1.347, 5.845, -14.28], [-0.051, 8.082, -14.259], [-0.056, 2.06, -12.236], [-1.411, 4.282, -12.226], [1.341, 8.851, -12.233], [-0.043, 11.031, -12.231], [-1.448, 8.821, -12.229], [1.29, 4.284, -12.201], [-2.81, 6.579, -12.105], [2.714, 6.582, -12.083], [-0.029, 6.622, -11.955], [-0.11, 3.552, -10.467], [-0.015, 12.498, -10.488], [1.481, 7.46, -10.367], [-1.561, 7.364, -10.36], [-1.409, 10.189, -9.86], [-2.125, 4.067, -7.921], [2.076, 6.731, -7.829], [2.128, 4.192, -7.612], [-2.103, 6.523, -7.72], [-0.102, 3.374, -6.651], [0.002, 0.807, -6.672], [0.118, 10.116, -6.559], [-0.027, 7.557, -6.644], [0.0, 0.003, -4.214], [0.0, 11.004, -4.214], [0.0, 6.781, -4.214], [0.0, 4.226, -4.214], [2.085, 3.392, -3.01], [-2.085, 7.615, -3.01], [-2.085, 3.392, -3.01], [2.085, 7.615, -3.01], [-2.085, 6.781, -0.602], [-2.085, 4.226, -0.602], [2.085, 6.781, -0.602], [2.085, 4.226, -0.602], [0.0, 10.169, 0.602], [0.0, 7.615, 0.602], [0.0, 3.392, 0.602], [0.0, 0.837, 0.602], [0.0, 6.781, 3.01], [0.0, 4.226, 3.01], [0.0, 0.003, 3.01], [0.0, 11.004, 3.01], [-2.085, 3.392, 4.214], [2.085, 7.615, 4.214], [2.085, 3.392, 4.214], [-2.085, 7.615, 4.214], [2.084, 6.658, 6.506], [2.084, 4.136, 6.682], [-2.087, 6.729, 6.612], [-2.087, 4.192, 6.699], [0.048, 7.581, 7.679], [-0.051, 0.804, 7.679], [-0.02, 3.342, 7.924], [0.018, 10.119, 7.926], [3.572, 6.802, 9.973], [0.591, 6.801, 9.973], [0.576, 3.96, 10.458], [-0.585, 10.737, 10.457], [-2.089, 6.893, 10.551], [2.081, 9.235, 10.602], [-2.09, 9.984, 12.145], [-0.666, 3.183, 12.23], [0.656, 9.96, 12.23], [2.081, 7.633, 12.268], [-3.43, 7.658, 12.333], [-0.75, 7.659, 12.333], [0.671, 5.412, 12.359], [-0.68, 12.189, 12.358], [-2.09, 5.429, 12.378], [2.081, 4.667, 14.383], [-0.694, 9.213, 14.408], [0.685, 2.435, 14.406], [0.701, 6.957, 14.4], [3.46, 6.955, 14.399], [2.081, 9.184, 14.451], [-0.701, 4.664, 14.398], [0.692, 11.441, 14.398], [-2.089, 6.951, 14.445], [-0.698, 3.143, 16.527], [-3.48, 7.658, 16.554], [-2.09, 5.407, 16.557], [2.082, 7.656, 16.536], [-0.703, 12.187, 16.538], [0.69, 9.92, 16.527], [0.694, 5.409, 16.538], [-2.09, 9.92, 16.527], [-0.7, 7.657, 16.555], [-0.699, 4.704, 18.673], [0.692, 2.448, 18.686], [-2.089, 6.961, 18.708], [2.081, 9.224, 18.695], [3.47, 6.963, 18.705], [0.692, 11.483, 18.674], [0.69, 6.964, 18.702], [2.08, 4.703, 18.663], [-0.702, 9.227, 18.684], [-0.707, 3.142, 20.811], [-3.477, 7.662, 20.85], [-2.085, 5.403, 20.861], [2.08, 7.662, 20.821], [-0.698, 12.182, 20.847], [0.7, 9.921, 20.807], [0.686, 5.404, 20.848], [-2.09, 9.92, 20.824], [-0.7, 7.661, 20.852]]}}], "notes_on_the_results": {"notes": ["in cell 1 the two interfaces together are rich in the semiconductor's anions, as the search could choose among a face's endings and add atoms; a real contact with fewer to draw on could have another barrier", "at electron barriers under 0.18 eV the Fermi level is inside r²SCAN's own conduction band, whose electrons may hold the barrier up", "the search could add or remove atoms at the chemical potentials given, as if from a reservoir, and the interface energy includes what that gained; had the two crystals been their only source, with pure elements left over, the same cells would give 1.92 J/m², or less if those elements reacted in turn", "the calculated gap is 0.2 to 0.4 eV narrower than the measured one"]}, "run_times": ["structure search with the learned potential PET-MAD, 2 runs (114 to 186 atoms): 944 to 1,171 s each on 16 vCPUs (AMD EPYC).", "r²SCAN relaxation in our DFT code (114 atoms): 305 s on 16 vCPUs (AMD EPYC).", "r²SCAN single point in our DFT code (114 atoms): 795 s on 16 vCPUs (AMD EPYC)."]}